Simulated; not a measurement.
{"property": "adsorption energy", "adsorbate": "HCOOH", "adsorbate_name": "formic acid", "adsorbate_formula": "CH2O2", "surface": "bare CoSi₂(111), ending in a Si–Co–Si trilayer", "series": ["Adsorption of the carboxylic acids, RCOOH, on bare CoSi₂(111), ending in a Si–Co–Si trilayer, changing the group R", "Adsorption of HCOOH on bare silicides and aluminides, changing the compound"], "definition": "The energy of the slab with one adsorbate, less those of the relaxed clean slab and the free adsorbate, so that a negative one means binding. It has no zero-point, thermal or spin–orbit term.", "method": "Plane-wave PAW DFT, with a dipole correction and Gaussian smearing of 0.2 eV, extrapolated to none. r²SCAN+rVV10 relaxed the slabs at a cutoff of 570 eV with a shifted 3×3 mesh. rev-vdW-DF2 and vdW-DF2 each relaxed the lowest structure and its references again, with no search of its own (so a looser form may be lower in it) and with the slab scaled to its own lattice, at 510 eV (570 for vdW-DF2). The free adsorbate is in a box, at Γ with 0.01 eV of smearing. The DFT code's cutoffs are the middle of a smooth edge, and its single points have its search for lower electronic states. The slab's runs have no spin.", "slab": "The slab was cut from the bulk crystal, with 3 Si–Co–Si trilayers. The lowest is held at the bulk's places. Its cell has 54 Si and 27 Co, and one adsorbate on one side, which is 0.91 per nm².", "search": "The learned potential PET-MAD with D3 and another learned potential proposed poses from 208 starts and 48 further moves. DFT took a few steps in 13 trials, and went on to relax 3. The search was for the whole molecule, and didn't look for its reactions, whose products may lie much lower. Starts were put in contact, so a barrier may lie between the gas and a structure here.", "known_errors": "This sort of face wasn't checked against measurements. On others r²SCAN+rVV10 mostly bound small adsorbates too strongly, with mean errors of 23% for atoms, radicals and CO on bare metals, 31% for other molecules there and 41% on bare conducting compounds. Against the RPA on its own structures, on Cu, Ru, Mo and TiN, r²SCAN+rVV10 bound molecules more strongly by 0.42 eV on average (44%, in 38 cases), and atoms and radicals by 0.45 eV (12%, in 17). rev-vdW-DF2 did so by 21% and 13%. In 70 random cases, two searches that were at least as thorough as this one differed by over 0.05 eV in five (by up to 1.2 eV, or about 50%), and in a sixth only one of them found a minimum with the molecule whole. So a lower structure is missed in a few per cent or more. In 25 cases, 1.3 to 2 times the area moved the energy by 0.02 eV on average (1%), and 0.19 at most. On ten metallic faces two more held layers moved CO's and O's energies by 0.06 eV on average (2%), and by 0.13 at most.", "adsorption_energy_eV": {"r²SCAN+rVV10": -0.87, "rev-vdW-DF2": -0.66, "vdW-DF2": -0.25}, "agreement": "The 3 functionals agree on the sign. They span 0.62 eV, or 71% of r²SCAN+rVV10's value.", "lower_product_from_another_start": {"about": "So in r²SCAN+rVV10 the whole adsorbate is at best metastable. The barrier to this wasn't calculated and may be high, and other products may lie lower.", "binding": "It is split into OH (bonded to the surface's Si) and CHO (bonded to the surface's Co and Si). Within the adsorbate 1 C–O bond opened.", "energy_from_the_same_zero_eV": {"r²SCAN+rVV10": -1.87, "rev-vdW-DF2": -1.48, "vdW-DF2": -0.94}}, "log10_of_the_desorption_rate_per_s": {"about": "Only an estimate, which takes the binding energy for the barrier. Its prefactor of 1e16 per second is assumed, and could be off by two or three powers of ten. Each 0.1 eV of error in the energy is about another, and r²SCAN+rVV10 mostly binds too strongly, so the true rate is probably higher, and may lie outside the range. A reaction may come first.", "150 °C": {"r²SCAN+rVV10": 6, "range_over_the_functionals": [6, 13]}, "300 °C": {"r²SCAN+rVV10": 8, "range_over_the_functionals": [8, 14]}}, "in_r²SCAN+rVV10": {"geometry": {"about": "A bond here is a distance within 0.4 Å of the sum of two covalent radii, or 0.3 Å with H.", "binding": "1 of its O is bonded to 1 Si of the surface.", "bonds_to_the_surface": {"adsorbate O (which had bonds to 1 C) to surface Si": {"ang": [1.84], "bond_index_ICOBI": [0.48]}}, "height_of_its_lowest_O_over_the_outermost_Si_ang": 1.77, "its_most_changed_bonds_free_and_adsorbed_ang": {"O–H": [[0.97, 1.038]], "C–O": [[1.343, 1.276], [1.197, 1.253]], "C–H": [[1.098, 1.091]]}, "largest_move_in_the_slab_but_for_H_ang": {"Co": 0.11}, "shortest_distance_to_its_periodic_images_ang": 9.26}, "parts_of_the_energy_eV": {"straining_the_slab": 0.05, "straining_the_adsorbate": 0.31, "joining_the_two_in_those_shapes": -1.23}, "rVV10's_term_within_the_whole_eV": -0.22, "bader_charges_e": {"net_on_the_adsorbate's_atoms": -0.19, "at_its_closest_bonds_before_and_after": {"adsorbate O (which had bonds to 1 C)": [-1.21, -1.37], "surface Si": [0.41, 0.89]}}, "dipole_of_the_free_adsorbate_debye": 1.55, "work_function_clean_and_covered_eV": [5.33, 4.39], "vibrations": {"about": "Harmonic and unscaled. The slab is fixed but for atoms bonded to the adsorbate (unless 6.5 or more times as heavy as their partner), so some modes are partly the slab's. The zero-point change is with all of it fixed. The adsorbed list has only modes with over 12% of their kinetic energy on the adsorbate. Modes against the surface are rough, and those under 100 cm⁻¹ aren't listed.", "free_per_cm": [3706, 3030, 1809, 1400, 1300, 1117, 1044, 693, 631], "adsorbed_per_cm": [3122, 2393, 1570, 1407, 1381, 1224, 1018, 799, 704, 441, 311, 252, 220, 152], "change_of_zero_point_energy_on_adsorption_eV": -0.01}, "other_relaxed_structures": [{"binding": "1 of its O is bonded to 1 Co and 1 Si of the surface; its C is bonded to 1 Si of the surface.", "closest_bonds": ["adsorbate O (which had bonds to 1 C) to surface Si, 1.73 Å", "adsorbate O (which had bonds to 1 C) to surface Co, 2.02 Å"], "energy_from_the_same_zero_eV": -0.68}], "structure": {"about": "In Å, from the slab's nearest atom, with z along the outward normal.", "cell_ang": [[11.259, 0.0, 0.0], [-5.629, 9.75, 0.0], [0.0, 0.0, 25.0]], "adsorbate": ["O -1.56 0.88 2.65", "C -0.46 0.25 2.75", "O 0.26 -0.15 1.81", "H -1.82 1.03 1.66", "H -0.12 0.06 3.77"], "nearest_atoms_of_the_slab": ["Si 0.00 0.00 0.00", "Co -1.88 1.09 -0.60", "Si -3.76 0.02 0.05", "Si -1.90 3.25 0.06", "Co -0.02 -2.17 -0.71", "Co 1.87 1.10 -0.71", "Si 1.88 -1.08 -1.37", "Si -1.91 -1.08 -1.38", "Si -0.02 2.19 -1.38", "Si -3.76 2.17 -1.40"]}}, "as_the_other_functionals_relaxed_it": {"rev-vdW-DF2": {"lattice_longer_by_percent": 0.8, "bond_from_its_O_to_Si_ang": 1.88}, "vdW-DF2": {"lattice_longer_by_percent": 3.1, "binding": "No atom of it is within bonding distance of the surface, and it has no ordinary hydrogen bond.", "distance_from_its_O_to_Si_ang": 3.07}}, "orbital_levels_from_the_vacuum_eV": {"about": "An empty level within 1.2 eV of the vacuum is left out.", "r²SCAN+rVV10": {"free_adsorbate": {"highest_filled": -7.23}}}, "runs_below": "They are those on the slab with its adsorbate, and any that ran out of memory. The references' had like inputs, and are left out with their warnings. The first steps were stopped after six on purpose, which the DFT code can call a failure.", "run_times": ["relaxations with a learned potential, and not DFT (86 atoms): 43 s on one shared H100.", "search for poses with the learned potential PET-MAD-S 1.6.0 and D3 (86 atoms): 1,490 s on 16 vCPUs (AMD EPYC).", "r²SCAN+rVV10 first steps from several poses in the DFT code, 4 runs (86 atoms): 462 to 1,117 s each on 8 vCPUs (AMD EPYC).", "r²SCAN+rVV10 relaxation, 3 runs (86 atoms): 131 to 444 s each on 8 vCPUs (AMD EPYC).", "r²SCAN+rVV10 forces at displaced structures, for vibrations, in the DFT code (86 atoms): 4,167 s on 8 vCPUs (AMD EPYC).", "r²SCAN+rVV10 single point, 3 runs (86 atoms): 287 to 516 s each on 8 vCPUs (AMD EPYC).", "rev-vdW-DF2 relaxation, 2 runs (86 atoms): 193 to 288 s each on 8 vCPUs (AMD EPYC).", "rev-vdW-DF2 single point, 2 runs (86 atoms): 81 to 112 s each on 8 vCPUs (AMD EPYC).", "vdW-DF2 relaxation, 2 runs (86 atoms): 320 to 952 s each on 8 vCPUs (AMD EPYC).", "vdW-DF2 single point, 2 runs (86 atoms): 130 to 131 s each on 8 vCPUs (AMD EPYC)."]}